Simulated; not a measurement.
{"step": "SiBr2N(CH3)2* → N(CH3)2* + SiBr2*", "face": "tetragonal MoSi₂(110)", "about": "Part of a network of reactions for the thermal atomic layer deposition of MoSi2 on itself. The slab was cut from the crystal at rev-vdW-DF2's lattice (a = 3.215, c = 7.867 Å), and is 6.8 Å thick, with its lowest 50% of atoms held and Mo and Si outermost. In rev-vdW-DF2 its surface energy is 8% above that of the lowest face that was tried, (112), at chemical potentials midway between those of the film's equilibria with its two neighbouring solids. In rev-vdW-DF2's tests of this slab with Cl, CO and an adatom, a finer k-mesh than the energies' moved an energy of adsorption by up to 0.005 eV (0.2%), a wider cell (where the site was the same) by 0.007 eV (0.3%), and more held layers by 0.04 eV (2.1%), where the percentages are of those energies' mean size. The film is taken to be this form of the crystal, though it may grow in another, or be amorphous.", "method": "Plane-wave PAW DFT in our DFT code. rev-vdW-DF2 made the structures and vibrations, from starts that learned potentials proposed, and r²SCAN+rVV10, optB88-vdW and RPBE are single points on those structures. optB88-vdW is close kin to rev-vdW-DF2, so their agreement shows little, and RPBE has no dispersion, so it binds large fragments too weakly. A star marks what is adsorbed. Each fragment is alone in its cell on a clean face, where a film that grows is crowded and rough. Energies are electronic, with no zero-point energy unless they say so. The slab is Mo28Si56, with its lowest 42 atoms held, in a cell of 1.25 nm² by 25 Å, with a dipole correction. Its k-mesh is 2×2 shifted for structures and 3×3 for energies, which are extrapolated from a Gaussian smearing of 0.2 eV. Each energy had a search for lower electronic states. rev-vdW-DF2's also tested for a magnet, and the other methods have spin only where it found one. Wavenumbers are with the slab held still, so by the reduced mass the stretch of a bond to one of its atoms is too low, by up to about half where that atom is much the lighter. Reactants and products are each at their lowest found, and apart, from runs that aren't among those timed here. Atoms count as bonded within 1.22 times the sum of their covalent radii plus 0.1 Å, and hollows of different stacking aren't told apart.", "search": "The learned potential PET-MAD began 18 scans and 40 guesses with the bonds half made, and refined the lowest, which it also tried at 24 other places. Another learned potential climbed from 32 copies of the lowest tops. DFT tried 3 of the lowest paths, and a lower one may exist. Moves between sites and conformers are taken to be faster than the step. One calculator jumped between all these structures, which is the likely cause of any warning on its trajectory's energy.", "known_errors": ["Against 15 barriers of small molecules on Ru, Rh, Ir and NiAl, derived from measurements (three are those of functionals that match molecular beams, one of them RPBE), the mean absolute error was 0.41 eV (46% of the mean size) in rev-vdW-DF2, 0.50 (55%) in r²SCAN+rVV10, 0.35 (39%) in optB88-vdW and 0.16 (18%) in RPBE. On average rev-vdW-DF2 put the 7 from the gas 0.56 eV (77%) too low, the 5 splittings on the surface 0.29 eV (31%) too low and the 3 recombinations 0.28 eV (22%) too high. In rev-vdW-DF2, 29 differences between them of over 0.2 eV (0.87 on average) were 58% off, and 86% had the right sign. So rev-vdW-DF2 missed our pass mark (0.2 eV and 25%, with differences under 50% off and 85% right in sign). RPBE met it. Trends between faces are barely tested. No measured case had a halogen, a precursor or a large ligand, or was on Mo or a silicide.", "A random 162 steps were searched again on PET-MAD alone, about three times as hard and from another seed. In rev-vdW-DF2 its top was over 0.1 eV lower (about 14% of a typical barrier) in 24, and that much higher in 11. Only 10 of the lower ones were converged saddles that lead to the products, and those were at most 0.5 eV lower.", "As a test of the program alone, VASP made r²SCAN+rVV10 single points on the same structures for 1099 steps of smaller fragments without spin. Its barriers differed from our DFT code's by a mean 0.004 eV (0.6% of their mean size), and by at most 0.03."], "outcome": "The top is a saddle that was converged on DFT's forces, with a negative curvature along its mode. DFT relaxations from its two sides gave the structures before and after it. Those could stop at 0.05 eV/Å, so either may be a shelf and no true minimum.", "top_above_the_reactants_eV": {"r²SCAN+rVV10": 1.35, "optB88-vdW": 0.93, "RPBE": 1.3}, "reaction_energy_eV": {"rev-vdW-DF2": -0.17, "r²SCAN+rVV10": 0.03, "optB88-vdW": -0.14, "RPBE": -0.04, "range": "0.20 eV, of values near zero (0.20 eV without RPBE)", "signs": "too near zero to tell"}, "rates": {"about": "By transition-state theory, at kT/h over the highest in free energy of the top and the two sides, with no tunnelling, diffusion or count of equivalent paths. Where two fragments meet, a constant is per site, and is to be multiplied by both coverages. The adsorbate's atoms vibrate harmonically on a rigid slab, with imaginary modes and those under 50 cm⁻¹ raised to that, which understates the entropy of what is loosely bound.", "°C": [200, 300, 400], "forward": {"rev-vdW-DF2_zero_point_change_to_the_top_eV": -0.01, "rev-vdW-DF2_prefactor_over_the_top_at_300_°C_per_s": "8.2e+12", "log10_rate_constant_per_s": {"rev-vdW-DF2": [3.0, 4.8, 6.0], "r²SCAN+rVV10": [-1.4, 1.1, 2.9], "optB88-vdW": [3.0, 4.8, 6.0], "RPBE": [-0.8, 1.6, 3.3], "range": [4.4, 3.7, 3.1], "range_without_RPBE": [4.4, 3.7, 3.1]}}, "backward": {"rev-vdW-DF2_zero_point_change_to_the_top_eV": 0.0, "rev-vdW-DF2_prefactor_over_the_top_at_300_°C_per_s": "1.5e+12", "log10_rate_constant_per_s": {"rev-vdW-DF2": [0.4, 2.4, 3.9], "r²SCAN+rVV10": [-1.8, 0.6, 2.4], "optB88-vdW": [0.8, 2.8, 4.2], "RPBE": [-2.0, 0.4, 2.2], "range": [2.8, 2.4, 2.0], "range_without_RPBE": [2.6, 2.2, 1.8]}}}, "in_rev-vdW-DF2": {"apart": {"SiBr2N(CH3)2*": "Si to 1 Mo; Br to 1 Mo", "SiBr2*": "Br to 1 Mo (×2); Si to 2 Mo and 2 Si", "N(CH3)2*": "N to 1 Mo"}, "along_the_path": {"before": {"eV_against_the_top_on_the_structures_mesh": -0.74, "parting_N5–Si10_Å": 1.78, "bonded": "N to 1 Mo; Si to 1 Mo and 1 Si; Br to 1 Mo (×2)"}, "top": {"eV_against_the_top_on_the_structures_mesh": 0.0, "parting_N5–Si10_Å": 2.43, "bonded": "N to 1 Mo; Si to 1 Si; Br to 1 Mo (×2)"}, "after": {"eV_against_the_top_on_the_structures_mesh": -1.02, "parting_N5–Si10_Å": 4.13, "bonded": "N to 1 Mo; Si to 2 Mo and 2 Si; Br to 1 Mo (×2)"}}, "at_the_top": {"bonds_to_the_slab_Å": {"N5–Mo(s)": [2.28], "Si10–Si(s)": [2.4], "Br11–Mo(s)": [2.65], "Br12–Mo(s)": [2.65]}, "own_bonds_Å": {"C1–N5": 1.48, "N5–C6": 1.48, "Si10–Br11": 2.73, "Si10–Br12": 2.68}, "bader_charge_e": -0.83, "bader_charges_e": {"C1": 0.3, "N5": -1.05, "C6": 0.3, "Si10": 0.63, "Br11": -0.51, "Br12": -0.51}, "work_function_eV": {"clean": 4.45, "with_it": 4.61}, "d_band_centre_of_the_bonded_atoms_when_clean_eV": -0.11, "largest_move_of_a_slab_atom_Å": 0.15, "wavenumbers_cm-1": "203i 31 44 52 58 84 104 113 142 146 211 213 235 243 269 300 321 494 880 999 1058 1093 1095 1172 1381 1401 1405 1424 1425 1439 2869 2872 2920 2923 2994 2998", "structure_Å": "C1 0.00 0.00 3.02; H2 -1.09 0.12 3.18; H3 0.49 -0.01 4.01; H4 0.17 -0.97 2.54; N5 0.53 1.10 2.19; C6 0.42 2.33 3.00; H7 0.92 3.17 2.51; H8 -0.64 2.61 3.15; H9 0.88 2.18 3.99; Si10 2.92 0.64 2.25; Br11 3.06 -2.06 2.59; Br12 4.00 3.06 2.60; Mo(s) -0.20 1.22 0.03; Si(s) 2.34 0.73 -0.07; Mo(s) 3.16 -1.79 -0.04; Mo(s) 4.03 2.77 -0.04"}}, "run_times": ["a search for a fragment's poses with the learned potential PET-MAD (96 atoms): 966 s on 16 vCPUs (Intel Xeon).", "a search for a step's saddles with the learned potential PET-MAD (96 atoms): 2,108 s on 16 vCPUs (AMD EPYC).", "rev-vdW-DF2 search for a saddle and its ends in our DFT code, with the learned potential PET-MAD choosing the steps, 2 runs (96 atoms): 1,509 to 2,129 s each on 16 vCPUs (AMD EPYC).", "rev-vdW-DF2 relaxation of a slab in our DFT code (84 atoms): 23 s on 16 vCPUs (AMD EPYC).", "rev-vdW-DF2 single point on a slab in our DFT code, with a search for lower electronic states, 3 runs (84 to 96 atoms): 23 to 313 s each on 16 vCPUs (AMD EPYC).", "r²SCAN+rVV10 single point on a slab in our DFT code, with a search for lower electronic states, 2 runs (84 to 96 atoms): 89 to 244 s each on 16 vCPUs (AMD EPYC, Intel Xeon).", "optB88-vdW single point on a slab in our DFT code, with a search for lower electronic states, 2 runs (84 to 96 atoms): 34 to 53 s each on 16 vCPUs (AMD EPYC).", "RPBE single point on a slab in our DFT code, with a search for lower electronic states, 2 runs (84 to 96 atoms): 37 to 66 s each on 16 vCPUs (AMD EPYC, Intel Xeon).", "searches for saddles and their ends with a learned potential, and not DFT (96 atoms): 12 s on one shared H100.", "rev-vdW-DF2 force constants of an adsorbate by finite differences in our DFT code, 2 runs (96 atoms): 928 to 1,382 s each on 16 vCPUs (Intel Xeon)."]}